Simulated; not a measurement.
{"fragment": "SiCl3CH3", "formula": "SiCH3Cl3", "face": "NiSi(111)", "about": "Part of a network of reactions for the thermal atomic layer deposition of NiSi on itself. The slab was cut from the crystal at rev-vdW-DF2's lattice (a = 5.156, b = 3.364, c = 5.600 Å), and is 8.2 Å thick, with its lowest 57% of atoms held and Ni and Si outermost. In rev-vdW-DF2 it had the lowest surface energy, by only 1 to 3%, of 39 endings of 9 low-index faces that aren't polar, each in its smallest cell, at chemical potentials midway between those of the film's equilibria with its two neighbouring solids. In rev-vdW-DF2's tests of this slab with Cl, CO and an adatom, a finer k-mesh than the energies' moved an energy of adsorption by up to 0.01 eV (0.8%), a wider cell (where the site was the same) by 0.009 eV (0.7%), and more held layers by 0.03 eV (2.3%), where the percentages are of those energies' mean size.", "method": "Plane-wave PAW DFT. rev-vdW-DF2 made the structures and vibrations, from starts that learned potentials proposed, and r²SCAN+rVV10, optB88-vdW and RPBE are single points on those structures. optB88-vdW is close kin to rev-vdW-DF2, so their agreement shows little, and RPBE has no dispersion, so it binds large fragments too weakly. A star marks what is adsorbed. Each fragment is alone in its cell on a clean face, where a film that grows is crowded and rough. Energies are electronic, with no zero-point energy unless they say so. The slab is Ni42Si48, with its lowest 51 atoms held, in a cell of 1.16 nm² by 27.5 Å, with a dipole correction. Its k-mesh is 2×2 shifted for structures and 3×3 shifted for energies, which are extrapolated from a Gaussian smearing of 0.2 eV. Each energy had a search for lower electronic states. rev-vdW-DF2's also tested for a magnet, and the other methods have spin only where it found one. Free molecules and solids were relaxed in rev-vdW-DF2 too, in cells and meshes of their own, and each method has one cutoff for them and the slab. Atoms count as bonded within 1.22 times the sum of their covalent radii plus 0.1 Å, and hollows of different stacking aren't told apart. Wavenumbers are with the slab held still, so by the reduced mass the stretch of a bond to one of its atoms is too low, by up to about half where that atom is much the lighter.", "search": "The learned potential PET-MAD relaxed 112 starts, which were made by bringing the free molecule down onto the face, so a form that lies behind a barrier isn't among them. It then tried 96 changes to the lowest. Another learned potential relaxed 144 more starts. DFT relaxed 5 of the proposed structures.", "known_errors": ["Against 9 binding energies of H, O and small molecules on Ru, Rh and Ir, derived from measurements, the mean absolute error was 0.33 eV (29% of the mean size) in rev-vdW-DF2, 0.49 (43%) in r²SCAN+rVV10, 0.33 (29%) in optB88-vdW and 0.29 (25%) in RPBE. In rev-vdW-DF2, all of them were too strong. RPBE's error is mostly that of NH₃ and two alkanes, which it binds too weakly or not at all. In rev-vdW-DF2, 7 differences between them of over 0.2 eV (0.61 on average) were 25% off, and 100% had the right sign. So rev-vdW-DF2 missed our pass mark (0.2 eV and 25%, with differences under 50% off and 85% right in sign). Trends between faces are barely tested. No measured case had a halogen, a precursor or a large ligand, or was on Mo or a compound.", "A random 75 early fragments were searched again, about three times as hard and from another seed. In rev-vdW-DF2 that found a state over 0.1 eV lower (3% of a mean formation energy) in 6 of them, by at most 0.8 eV. The larger ones among them had had about 50 to 65 starts on PET-MAD, where later ones have 112."], "adsorption_energy_eV": {"reaction": "SiCl3CH3(g) → SiCl3CH3*", "rev-vdW-DF2": -0.45, "r²SCAN+rVV10": -0.47, "optB88-vdW": -0.56, "RPBE": 0.21, "range": "0.77 eV, 182% of their mean size (0.11 eV without RPBE)", "signs": "differ, but only by RPBE's"}, "formation_energy_eV": {"reaction": "CH4(g) + SiH4(g) + 3 HCl(g) → SiCl3CH3* + 4 H2(g)", "rev-vdW-DF2": -2.83, "r²SCAN+rVV10": -2.96, "optB88-vdW": -3.01, "RPBE": -1.75, "range": "1.26 eV, 48% of their mean size (0.18 eV without RPBE)", "signs": "agree"}, "desorption": {"about": "Whole, by detailed balance with an ideal gas, assuming that every collision sticks with no barrier, on 15 sites a nm². It may react sooner. The adsorbate's atoms vibrate harmonically on a rigid slab, with imaginary modes and those under 50 cm⁻¹ raised to that, which understates the entropy of what is loosely bound.", "°C": [200, 300, 400], "rev-vdW-DF2_zero_point_change_on_adsorbing_eV": 0.01, "free_energy_of_adsorption_at_10_Pa_eV": {"rev-vdW-DF2": [0.76, 1.0, 1.23], "r²SCAN+rVV10": [0.74, 0.97, 1.21], "optB88-vdW": [0.65, 0.89, 1.12]}, "log10_rate_constant_per_s": {"rev-vdW-DF2": [11.9, 12.5, 13.0], "r²SCAN+rVV10": [11.7, 12.3, 12.8], "optB88-vdW": [10.8, 11.6, 12.2], "range": [1.1, 0.9, 0.8]}, "unbound_at_this_structure_or_too_weakly_bound_for_a_rate_in": ["RPBE"]}, "in_rev-vdW-DF2": {"bonded": "no bond to the slab", "bonds_to_the_slab_Å": "none, and the nearest contact is 2.90 Å", "own_bonds_Å": {"C1–H2": 1.1, "C1–H3": 1.1, "C1–H4": 1.1, "C1–Si5": 1.84, "Si5–Cl6": 2.07, "Si5–Cl7": 2.05, "Si5–Cl8": 2.06}, "bader_charge_e": -0.04, "bader_charges_e": {"C1": -0.76, "H2": 0.04, "H3": 0.04, "H4": 0.04, "Si5": 2.82, "Cl6": -0.75, "Cl7": -0.74, "Cl8": -0.75}, "work_function_eV": {"clean": 4.92, "with_it": 4.79}, "largest_move_of_a_slab_atom_Å": 0.03, "wavenumbers_cm-1": "14 16 25 33 36 45 149 152 168 208 209 219 421 530 554 738 791 795 1245 1392 1392 2932 3014 3036", "poses_and_their_eV_above_it_on_the_structures_mesh": [["no bond to the slab", 0.0], ["no bond to the slab", 0.03]], "structure_Å": "C1 0.00 0.00 3.71; H2 -0.27 -0.94 4.21; H3 -0.55 0.83 4.17; H4 -0.28 -0.06 2.64; Si5 1.82 0.29 3.85; Cl6 2.87 -1.25 2.97; Cl7 2.40 0.40 5.81; Cl8 2.37 2.04 2.92"}, "run_times": ["a search for a fragment's poses with the learned potential PET-MAD (98 atoms): 977 s on 16 vCPUs (AMD EPYC).", "relaxations with a learned potential, and not DFT (98 atoms): 22 s on one shared H100.", "rev-vdW-DF2 relaxation of a slab, 6 runs (90 to 98 atoms): 40 to 306 s each on 16 vCPUs (AMD EPYC).", "rev-vdW-DF2 single point on a slab, with a search for lower electronic states, 3 runs (90 to 98 atoms): 25 to 306 s each on 16 vCPUs (AMD EPYC).", "r²SCAN+rVV10 single point on a slab, with a search for lower electronic states, 2 runs (90 to 98 atoms): 171 to 192 s each on 16 vCPUs (AMD EPYC).", "optB88-vdW single point on a slab, with a search for lower electronic states, 2 runs (90 to 98 atoms): 38 to 78 s each on 16 vCPUs (AMD EPYC).", "RPBE single point on a slab, with a search for lower electronic states, 2 runs (90 to 98 atoms): 40 to 74 s each on 16 vCPUs (AMD EPYC).", "rev-vdW-DF2 force constants of an adsorbate by finite differences in the DFT code, 2 runs (98 atoms): 331 to 576 s each on 16 vCPUs (AMD EPYC)."]}